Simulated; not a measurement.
{"formula": "Ca2MnP2", "space_group": "Ibam", "property": "Bader charges", "method": {"name": "r²SCAN, with Bader's analysis of the density", "program": "our DFT code", "known_error": "In our tests on over 100 crystals, our DFT code's and VASP's mean charges of an element differed by 0.01 e in the median, and by about 0.3 e at most, in perchlorates, where our DFT code's match a calculation with all the electrons."}, "notes": ["A Bader charge is not an oxidation state: in a salt it's usually smaller, and in an alloy it also counts how the atoms share the space.", "Our own script averages the atoms' charges, and gives any maximum of the density on a bond between two like atoms of a non-metal or metalloid to those atoms.", "The remaining notes are on the crystal's structure and ground state.", "r²SCAN can choose the wrong magnetic order, or give one to a crystal that really has none."], "caution": "The crystal's structure or ground state is in some doubt; see the notes after the results.", "structure": {"cell": {"a": 6.435, "b": 11.781, "c": 5.842}, "sites": [["Ca", "8j", 0.1761, 0.3571, 0], ["Mn", "4a", 0, 0, 0.25], ["P", "8j", 0.2218, 0.1121, 0]], "relaxed_in": "r²SCAN", "starting_structure": "a calculated one from the Alexandria database"}, "values": {"mean_charges_e": {"Ca": 1.43, "Mn": 0.73, "P": -1.8}, "mean_basin_volumes_Å3": {"Ca": 14.4, "Mn": 12.9, "P": 34.5}}, "ground_state": {"method": "r²SCAN", "program": "our DFT code", "energy_above_hull_meV_per_atom": 0, "magnetic_order": "antiferromagnetic"}, "notes_on_the_results": {"notes": ["The remaining notes are on the crystal's structure and ground state.", "Without a U, the gap in r²SCAN of a compound with moments on an open d shell can be several times too narrow."]}, "run_times": {"this_property": ["Our DFT code, r²SCAN single point with Bader charges (20 atoms, 120 k-points, spin-polarised): 45 s on 16 vCPUs (AMD EPYC)."]}}